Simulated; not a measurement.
{"formula": "CeNi2Al3", "space_group": "P6/mmm", "property": "plasma frequency and Fermi velocity", "method": {"name": "r²SCAN", "program": "The DFT code and BoltzTraP2 26.3.1", "known_error": "In our tests on 28 metals, its plasma frequencies missed the measured ones by 13% in the median and were mostly too high, most of all in the magnets Fe and FeSn, at 1.7 and 2.6 times the measured."}, "notes": ["BoltzTraP2 interpolated the bands from 3420 irreducible k-points. The sums over the Fermi surface are at 300 K, without spin–orbit coupling. The plasma frequency is Drude's, unscreened. All electrons are taken to have one mean free path λ, which isn't calculated. Correlations that make electrons heavier are left out.", "These are the figures of the magnetic order that is given, and can change much with that order.", "Where Ce's 4f states lie at the Fermi level, their correlation can make the real velocity and plasma frequency far lower.", "The remaining notes are on the crystal's structure and ground state.", "r²SCAN leaves the 4f electron of trivalent Ce at the Fermi level, which can make an insulator a metal. A partly filled 4f shell has several states in r²SCAN, and a calculation can end in one that is up to 0.1 eV per atom above the lowest.", "r²SCAN can give a metal moments that are too large, or that the real one lacks, and can choose the wrong order."], "values": {"plasma_frequency_eV": 3.36, "rms_fermi_velocity_1e5_m_per_s": 3.35, "resistivity_times_mean_free_path_1e-16_ohm_m2": 16.7, "lowest_plasma_frequency_eV": 3.14, "highest_plasma_frequency_eV": 3.75, "resistivity_times_mean_free_path_along_best_axis_1e-16_ohm_m2": 16.2, "resistivity_times_mean_free_path_along_worst_axis_1e-16_ohm_m2": 17.0}, "structure": {"cell": {"a": 5.267, "c": 4.023}, "sites": [["Ce", "1a", 0, 0, 0], ["Ni", "2c", "1/3", "2/3", 0], ["Al", "3g", 0.5, 0, 0.5]], "relaxed_in": "r²SCAN", "starting_structure": "a calculated one from the Materials Project"}, "ground_state": {"method": "r²SCAN", "program": "dft", "energy_above_hull_meV_per_atom": 13, "magnetic_order": "antiferromagnetic"}, "notes_on_the_results": {"notes": ["The plasma frequency is 3.14 eV in the ab plane and 3.75 along c, with a root mean square of 3.36. On their own k-mesh, these sums have 0.62 states per eV and atom at the Fermi level.", "The resistivity times λ is 17.0 × 10⁻¹⁶ Ω m² in the ab plane and 16.2 along c, with a harmonic mean of 16.7.", "The remaining notes are on the crystal's structure and ground state.", "The crystal lies 13 meV per atom above another structure of this formula, one built by analogy with a form of LaNi₂Al₃, in space group Cmcm."]}, "run_times": {"this_property": ["r²SCAN single point with band energies, 16 runs (12 atoms, 600 k-points, spin-polarised): from 93 s (bands at 80 k-points) to 2.6 min (bands at 570 k-points) on 16 vCPUs (AMD EPYC), summing to 32 min.", "BoltzTraP2, band interpolation and Boltzmann transport, 4 runs (12 atoms, 20 bands): from 5 s (80 irreducible k-points) to 12 s (1,260 irreducible k-points) on 4 vCPUs (Intel Xeon), summing to 31 s.", "BoltzTraP2, band interpolation and Boltzmann transport (12 atoms, 20 bands, 3,420 irreducible k-points): 43 s on 32 vCPUs (Intel Xeon).", "Together these used 8.8 vCPU-hours."]}}